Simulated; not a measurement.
{"formula": "RbCuBeSe2", "space_group": "Cmme", "property": "refractive index and optical absorption", "method": {"name": "r²SCAN by independent particles, moved to HSE06's gap, without excitons, local fields, phonons or spin–orbit coupling", "program": "dft", "known_error": "In our tests on 54 crystals with direct gaps over 1.2 eV, it missed the refractive index measured below the gap by 3% on average, while Abbe numbers were about a quarter too high, and absorption near the edge was often only half the measured."}, "notes": ["The onsets share the error of HSE06's gap. In our tests on 80 compounds of Cu or Ag, HSE06 missed the measured gap by 0.35 eV on average, and was usually too narrow.", "Coordinates of k are in the reciprocal axes of the conventional cell.", "The remaining notes are on the crystal's structure and ground state.", "r²SCAN puts Cu's and Ag's filled d levels too high, so such a compound's gap is typically 0.6 to 1.1 eV too narrow, and can close."], "structure": {"cell": {"a": 5.67, "b": 13.519, "c": 6.225}, "sites": [["Rb", "4g", 0, 0.25, 0.2405], ["Cu", "4c", 0, 0, 0], ["Be", "4b", 0.25, 0, 0.5], ["Se", "8m", 0, 0.095, 0.6983]], "relaxed_in": "r²SCAN", "starting_structure": "a calculated one from the Alexandria database"}, "values": {"refractive_index_at_long_wavelengths": 2.2, "electronic_permittivity": 4.84, "refractive_index_at_589_nm": 2.31, "refractive_index_at_589_nm_by_polarisation": {"along a": 2.41, "along b": 2.16, "along c": 2.36}, "birefringence_at_long_wavelengths": 0.175, "birefringence_at_589_nm": 0.255, "abbe_number": 13, "onset_of_direct_absorption_at_1_per_μm_eV": 3.16, "onset_above_band_gap_eV": 0.3, "onset_of_direct_absorption_at_10_per_μm_eV": 3.43, "direct_absorption_at_589_nm_per_μm": 0, "efficiency_of_an_ideal_solar_cell_0.5_μm_thick_by_direct_absorption_percent": 3.4}, "ground_state": {"method": "r²SCAN", "program": "dft", "energy_above_hull_meV_per_atom": 45, "magnetic_order": "none"}, "notes_on_the_results": {"notes": ["Every transition is moved up by 0.85 eV, which makes the least direct gap 2.97 eV, as in HSE06. The band gap in HSE06 is 2.85 eV, and without phonons nothing is absorbed between the two.", "The transition across r²SCAN's least direct gap, at the zone-boundary point k = (0, 1, 0), is weak: its Kane energy 2|p|²/m is 0.52 eV, as a mean over polarisations (0.00 along a, 0.00 along b and 1.6 along c). The first transition at that point whose mean Kane energy is 1 eV or more lies 0.25 eV higher.", "Some polarisation reaches 1 per μm at 3.01 eV, and at 3.73 eV all of them do, a spread of 0.72 eV. By axis, it is first reached at 3.17 eV along a, 3.73 eV along b and 3.01 eV along c.", "Up to 10 eV, the mean ε₂, smoothed by 0.1 eV, has peaks of 2.4 at 4.1 eV and 8.4 at 7.1 eV.", "Sunlight (AM1.5G) offers 2.7 mA/cm² above the band gap of 2.85 eV, of which a film 500 nm thick on a mirror, with no reflection at its front, absorbs 1.5 by direct transitions. With only the radiative loss of a perfect absorber with that gap, a film's efficiency would be 3.4%."]}, "run_times": {"this_property": ["HSE06 single point with band energies (10 atoms, 48 k-points, bands at 1 k-point): 11 s on 16 vCPUs (Intel Xeon).", "r²SCAN single point with independent-particle optics (10 atoms, 72 k-points, 107 bands, k·p interpolation between the k-points): 81 s on 4 vCPUs (Intel Xeon).", "r²SCAN single point with independent-particle optics (10 atoms, 72 k-points, 1 k-point for the optics, 18 empty bands): 19 s on 4 vCPUs (Intel Xeon).", "Together these used 9.6 vCPU-minutes."]}}